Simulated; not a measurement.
{"formula": "BiMoO4F", "space_group": "C2/m", "property": "band gap under pressure", "method": {"name": "r²SCAN, from cells of slightly less and more volume with the shape and atoms relaxed, at 0 K", "program": "dft", "known_error": "In our tests of r²SCAN on nine mostly stiff crystals without moments, the gap's dE/d ln V was on average 1.0 eV from the measured one and its dE/dP 7 meV per GPa, though a soft crystal's error per GPa can be many times that."}, "notes": ["The slopes leave out spin–orbit coupling, which can change them.", "The remaining notes are on the crystal's structure and ground state.", "With spin–orbit coupling a gap in r²SCAN is usually too narrow, so it needn't be nearer the real one than the gap without."], "values": {"gap_slope_with_pressure_meV_per_GPa": -137, "gap_slope_with_log_volume_eV": 5.66, "least_direct_gap_slope_with_log_volume_eV": 4.97, "hydrostatic_bulk_modulus_GPa": 41.3}, "structure": {"cell": {"a": 9.781, "b": 7.446, "c": 7.134, "beta": 107.71}, "sites": [["Bi", "4i", 0.2009, 0, 0.1305], ["Mo", "4i", 0.3493, 0, 0.7112], ["O", "4i", 0.2487, 0, 0.4589], ["O", "4i", 0.4684, 0, 0.2613], ["O", "8j", 0.1935, 0.3111, 0.1646], ["F", "4i", 0.011, 0, 0.8264]], "relaxed_in": "r²SCAN", "starting_structure": "a calculated one from the Alexandria database"}, "ground_state": {"method": "r²SCAN", "program": "dft", "energy_above_hull_meV_per_atom": 14, "band_gap_eV": 3.77, "band_gap_with_spin_orbit_eV": 3.53, "magnetic_order": "none"}, "notes_on_the_results": {"notes": ["With 2% less and more volume (steps of 0.02 in ln V), and the shape and atoms relaxed, the pressure changes by +0.89 and −0.77 GPa, which is a bulk modulus of 41.3 GPa. Each 1% of volume changes a by 0.61%, b by 0.15% and c by 0.39%, and the angles too.", "The r²SCAN gap changes by −112 meV when squeezed and by +114 meV when stretched, so dE/d ln V is 5.66 eV and dE/dP is −136.9 meV per GPa.", "The least direct gap changes by −100 meV when squeezed and by +99 meV when stretched, so its dE/d ln V is 4.97 eV and its dE/dP is −120.1 meV per GPa.", "The remaining notes are on the crystal's structure and ground state.", "The crystal lies 14 meV per atom above another structure of this formula, one built by analogy with a form of YMoO₄F, in space group P2_1/c.", "Without spin–orbit coupling, a wide gap in r²SCAN of an oxide of Bi is typically within about 10% of the measured edge of absorption."]}, "run_times": {"this_property": ["r²SCAN relaxation in a fixed cell, 7 runs (14 atoms, 180 k-points): from 22 s (4 steps) to 35 s (8 steps) on 16 vCPUs (AMD EPYC), summing to 3.2 min.", "r²SCAN single point with band energies, 3 runs (14 atoms, 45 k-points, bands at 57 k-points): 8 to 10 s each on 16 vCPUs (AMD EPYC), summing to 26 s.", "Together these used 59 vCPU-minutes."]}}